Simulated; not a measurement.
{"material": "amorphous Si₃₅In₁₂Te₅₃", "nominal_atomic_percent": {"In": 12.0, "Si": 35.0, "Te": 53.0}, "how_its_cells_were_made": "A learned potential (a NEP) cooled 6 melts of about 100 atoms (starting temperature 1200 K) at 0.7 K/ps, under 0.3 GPa, and another, PET-MAD, annealed them. VASP, in r²SCAN+rVV10 without spin, then relaxed each glass's atoms and volume at 0 K. The melts were cooled under a load, which was chosen to bring six trial glasses near their measured densities. So fast a quench leaves more disorder than a real glass has, and the composition may really crystallise or unmix.", "cell": "Number 3 of 6. One cell's values scatter about the glass's.", "atoms_in_the_cell": {"In": 12, "Si": 35, "Te": 53}, "structure": {"method": "A learned potential's quench, last relaxed in r²SCAN+rVV10 by our DFT code.", "cubic_cell_side_angstrom": 14.963, "positions_angstrom": {"In": [[11.95, 7.32, 12.24], [7.51, 2.1, 10.15], [10.46, 7.6, 14.62], [7.63, 8.82, 6.1], [14.13, 13.25, 13.98], [10.46, 10.89, 7.36], [11.27, 12.98, 5.71], [11.78, 1.27, 11.63], [10.67, 7.37, 3.66], [10.64, 2.33, 0.32], [10.47, 4.98, 8.93], [13.32, 13.72, 9.22]], "Si": [[7.32, 12.45, 11.53], [1.56, 6.54, 6.65], [0.07, 9.32, 14.01], [6.59, 5.12, 7.83], [2.71, 4.77, 7.73], [6.86, 10.07, 0.36], [14.63, 9.77, 7.72], [8.21, 13.52, 0.34], [2.73, 0.37, 1.28], [4.36, 1.63, 2.44], [1.77, 10.1, 5.53], [13.57, 4.9, 4.67], [4.98, 10.35, 13.91], [10.27, 14.73, 0.6], [4.82, 14.61, 13.41], [3.26, 7.94, 1.0], [3.22, 11.46, 14.94], [12.59, 4.44, 2.58], [6.81, 7.74, 0.84], [2.59, 1.76, 10.24], [4.13, 13.59, 0.44], [0.77, 7.09, 13.58], [12.0, 14.56, 2.22], [11.39, 1.78, 7.84], [5.22, 11.52, 11.87], [4.21, 8.15, 13.76], [2.33, 10.06, 1.65], [12.68, 1.28, 5.94], [6.53, 10.97, 8.53], [11.31, 1.01, 4.0], [4.35, 1.91, 13.59], [3.69, 2.89, 6.58], [6.18, 13.43, 1.65], [13.95, 0.27, 1.0], [8.76, 11.24, 14.64]], "Te": [[7.36, 6.11, 5.64], [14.6, 2.89, 5.75], [13.93, 14.08, 6.45], [12.78, 10.83, 9.17], [12.66, 3.24, 9.47], [9.32, 14.87, 5.06], [14.02, 5.49, 12.75], [2.95, 0.82, 7.81], [4.76, 3.12, 11.44], [5.08, 7.29, 2.62], [4.55, 6.09, 8.86], [6.57, 11.14, 2.63], [9.62, 3.23, 6.88], [9.82, 9.81, 4.63], [4.8, 9.88, 10.04], [0.72, 6.22, 4.28], [10.63, 14.75, 9.26], [11.44, 7.5, 9.52], [1.91, 1.69, 14.23], [1.59, 11.13, 13.0], [2.7, 7.32, 11.94], [10.23, 3.39, 12.77], [10.31, 3.3, 3.1], [3.34, 8.16, 5.93], [7.45, 14.58, 13.03], [2.85, 11.44, 3.71], [11.14, 13.92, 13.35], [14.79, 10.01, 1.46], [1.34, 3.95, 9.64], [3.35, 3.34, 4.05], [8.5, 9.35, 8.83], [7.22, 13.3, 9.17], [0.78, 14.66, 2.72], [13.1, 9.92, 12.63], [5.9, 11.05, 6.14], [13.57, 2.88, 0.8], [7.86, 5.24, 10.03], [0.09, 7.4, 8.56], [12.61, 6.83, 1.66], [1.64, 11.37, 7.74], [5.87, 0.01, 3.65], [14.47, 0.06, 11.4], [8.74, 6.33, 1.64], [5.69, 2.84, 0.59], [11.92, 6.31, 5.93], [12.58, 12.39, 3.29], [10.7, 10.24, 0.85], [14.24, 9.66, 5.24], [3.75, 13.57, 11.41], [6.19, 2.73, 7.06], [1.66, 6.01, 0.73], [6.25, 6.66, 13.62], [9.15, 10.88, 12.14]]}}, "density": {"method": "The volume that VASP's r²SCAN+rVV10 gave after the learned potential's quench.", "known_error": "It was about 4% under the measured density in 32 chalcogenide glasses and films.", "g_per_cm3": 4.52}, "thermal_conductivity": {"method": "Calculated by the harmonic theory of Allen and Feldman, in r²SCAN+rVV10 without spin, by our plane-wave PAW DFT code. That relaxed the cell's atoms again at its volume, to 0.003 eV/Å, and found its force constants by perturbation theory, at 300 eV and Γ. They were interpolated to 4×4×4 wavevectors, with the long-ranged forces of the Born charges. A mode's diffusivity sums its couplings to the others by the heat flux, and we gave that sum's delta function a Gaussian's standard deviation of 0.37 meV, which is four spacings of the lower half of the modes. The modes have Bose–Einstein statistics, and the structure is frozen at every temperature. Anharmonicity, the long free paths of sound waves, any electrons' heat and a film's interfaces are left out.", "known_error": "It usually reads low, and it failed its check on changes. For about 35 chalcogenide glasses and films at room temperature, it gave a median of about 0.75 of the measured value, and 0.6 to 1.15 for eight in ten. Most bulk selenides read about 0.7, as did Ge₂Sb₂Te₅, the best-measured film, while one laboratory's films and two Te-rich glasses mostly read high. It followed the changes among bulk Ge–Ga–Se glasses, but among like tellurides it did worse than assuming none. Other temperatures are unchecked, and many such glasses soften or crystallise below 600 K.", "at_300_k_w_per_m_k": 0.118, "along_x_y_and_z_at_300_k_w_per_m_k": [0.12, 0.102, 0.133], "by_temperature_w_per_m_k": {"100 K": 0.107, "150 K": 0.113, "200 K": 0.116, "250 K": 0.117, "300 K": 0.118, "400 K": 0.119, "500 K": 0.12, "600 K": 0.12}}, "dielectric_response": {"method": "Perturbation theory in r²SCAN+rVV10 by our DFT code, on one shifted k-point, with the ions' part from the harmonic modes at Γ. One soft mode can dominate that part in a cell.", "known_error": "These weren't checked against measurements, and defect levels in a quenched cell's gap can inflate them. In 99 chalcogenide cells the electronic constant was a median 6% above that of a method in VASP, and the static one 9%.", "electronic_dielectric_constant": 9.92, "static_dielectric_constant": 13.5, "mean_born_charges_e": {"In": 2.37, "Si": 1.2, "Te": -1.33}}, "run_times": ["r²SCAN+rVV10 relaxation, perturbation theory with a field and Allen–Feldman sums in our DFT code (100 atoms): 906 s on 16 vCPUs (AMD EPYC)."]}